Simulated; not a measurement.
{"title": "the dangling bond of (*Ge)₂(*GeH)Ge• taking F from XeF₂, on Ge(100)-(2×1), with one H on each dimer atom", "sort": "a dangling bond's halogenation", "process": "chemical etching, by neutral molecules or atoms in a vacuum, with no ions, light or solvent", "equation": "(*Ge)₂(*GeH)Ge• + XeF₂(g) → (*Ge)₂(*GeH)GeF + XeF(g)", "notation": "A star marks an atom that is bound to the rest of the solid, a dot a dangling bond, and (g) one molecule or atom in the gas.", "surface": "Ge(100)-(2×1), with one H on each dimer atom. On the reacting Ge atom, H was taken off, which leaves a dangling bond.", "molecules": ["XeF₂, xenon difluoride"], "series": [{"series": "A dangling bond takes a halogen from a molecule (the surface: Ge(100)-(2×1), with one H on each dimer atom; the site: 1; the atom's end groups: none; the atom's bonds to the solid: 3)", "what_changes": "the etchant", "here": "XeF₂"}, {"series": "A dangling bond takes a halogen from a molecule (the etchant: XeF₂; the atom's end groups: none; the atom's bonds to the solid: 3)", "what_changes": "the surface and its site", "here": "Ge(100)-(2×1), with one H on each dimer atom; site 1; (*Ge)₂(*GeH)Ge"}], "method": {"slab": "The slab was cut from the bulk crystal, with 7 atomic layers and an H-capped back. The lowest 2 layers and their H are held. For this record DFT relaxed all but the 32 held atoms of the slab's 79 (Ge₅₆H₂₃), in a periodic cell of 11.31 by 11.31 Å at 90° (1.28 nm²) that is 30 Å high. The cell's sides and the held atoms' places were set beforehand, with our DFT code, another plane-wave PAW code.", "dft": "Plane-wave PAW DFT in VASP 6.6.1, with a cutoff of 500 eV, a 2×2 mesh of k-points shifted from Γ by 0.5 and 0.5 of a step, Gaussian smearing of 0.01 eV and a dipole correction. Each gas is one molecule in a box, at the same cutoff. The PAW datasets are VASP's F_GW_new, Ge_GW, Ge_d, H_GW and Xe_GW, whose projectors are applied in real space on slabs. Of an element's two, the one with the d shell as valence is for its atoms in the bonds that the search named, those that leave, those bound to N, O or F before the step, and a gas's. Structures were converged on r²SCAN+rVV10's own forces, to 0.045 eV/Å unless a doubt says otherwise, by our optimiser, in which a learned potential only chooses the next point. Each energy is then a single point from a fresh start, with its total moment held at a whole number. Where a closed shell on a slab had orbitals that polarise easily, or a narrow gap, a start with opposed moments was tried too, and a triplet if that won, if the gap was narrow or, in r²SCAN+rVV10, if one atom had filled and empty levels close together. A molecule with a small gap was tried at other total moments. Other methods began from r²SCAN+rVV10's moments, and on a slab kept an open shell's total. The lowest state is given, and that search can miss a lower one. The values in HSE06-D3(BJ), rev-vdW-DF2 and RPBE are such single points on r²SCAN+rVV10's structures, and not those methods' own minima or saddles. RPBE has no dispersion term, so can put a state that dispersion binds, as it does a large adsorbed molecule, far too high. Short launches in RPBE start each run, seed its spins, and print the charges of r²SCAN+rVV10's orbitals, which they then hold still. Their energies and forces, of which VASP can warn, aren't used. HSE06's exact exchange is on VASP's coarser grid (PRECFOCK = Fast), which by an estimate puts about 1% of such cases off by 0.02 to 0.05 eV, or over 10% of a small value.", "search": "Paths were searched with the potential PET-MAD (PET-MAD-S 1.6, learned from r²SCAN without spin), with D3(BJ) added. From 1 choice of reacting atoms it relaxed 114 poses with the bonds half made, tried to climb from 16 of them to saddles, and drove the bonds from 10 other starts, and found 9 paths, repeats included. One of the lowest paths was then tried in DFT. A lower path, or another reaction altogether, may exist. Any barrier between the gas and the path's start wasn't searched for in DFT. Beside those counts, a second search from 23 new starts, with another learned potential, offered DFT no further path. The lowest product was also sought by a second search, from new starts.", "clusters": "A value “on a cluster” is the slab's in HSE06-D3(BJ), plus the named method's less HSE06-D3(BJ)'s on H9F2Ge4Xe, which is cut from each structure around the reacting atoms, with H on its 8 cut bonds. A gas is its own cluster. Those runs are PySCF's, all-electron and scalar-relativistic (X2C), with density fitting and no counterpoise correction. The functionals are in x2c-TZVPPall with added diffuse functions, and the VV10 and rVV10 terms are evaluated on densities that were converged without them. Whatever the cluster leaves out, such as most of a molecule's binding by dispersion, stays the hybrid's. As a test of the cut, the change from r²SCAN+rVV10 to HSE06-D3(BJ) in the reaction energy differs by 0.02 eV between cluster and slab, or 1% of that value. In six steps of deposition, ωB97M-V's values on a cluster lay a mean 0.07 eV (6%) from its values on the whole slab in our DFT code, mostly binding more, and 0.19 eV (25%) for one adsorption.", "zero_point_terms": "They are harmonic, from the vibrations of 8 atoms at and around the reacting bonds, with all the others held. DFT's are from central differences of 0.03 Å, which soften the turning of an X–H, so that a free H₂'s or HF's reads up to about 200i cm⁻¹. "}, "known_errors": ["For five abstractions of H from silanes and germane by H or Br atoms in the gas, whose measured activation energies are 0.03 to 0.22 eV, r²SCAN+rVV10 and HSE06-D3(BJ) gave no barrier, and CCSD(T) on r²SCAN+rVV10's paths was 67% too low, so all missed our mark. These checks, and any counts of repeated searches, are from calculations in our DFT code, another code. The quickest 26 of 28 steps that were searched afresh in both codes had the same sort of outcome, though in one a search found only a part of the path. Their r²SCAN+rVV10 barriers and other energies differed by a mean 0.018 eV (under 2%), and by at most 0.05 eV but for two reaction energies (0.13 and 0.28 eV), whose searches probably found different products. The other 2 weren't compared.", "In a random 44 steps with a whole barrier, a harder search from another seed moved that by a mean 0.04 eV (3%), and lowered no highest saddle by over 0.05 eV, but in two it found only a barrier 0.3 or 0.5 eV (5 or 48%) higher. Of eight with a partial or stray path, it lowered one by 1.05 eV (75% of those barriers' mean). Of 11 with no barrier, it gave a saddle in one. ", "Energies are electronic ones, extrapolated to no smearing, with no zero-point, thermal or entropy terms and no spin–orbit coupling. They hold for this slab and coverage, and the slab's size wasn't varied for this case."], "reacting_bonds": {"mechanism_searched": "The reacting Ge atom takes F from the molecule, whose rest leaves as a radical.", "site_and_mechanism": "directly", "bonds_to_form": ["Ge49–F81"], "bonds_to_break": ["F81–Xe80"]}, "outcome": "No barrier was found along this path. DFT followed it downhill to the reacted state. It starts 0.09 eV below the reactants apart, with the gas's nearest atom 3.6 Å from one of the surface's. The gas can also stay whole, as the adsorbed complex, and the barrier from that is unknown. The step's largest rise is from the path's end to the products apart.", "values": [{"quantity": "barrier from the path's start to its end", "definition": "No saddle was found, in r²SCAN+rVV10. The other methods didn't test that.", "eV": {"r²SCAN+rVV10": 0.0}}, {"quantity": "largest rise, with further reactions", "definition": "Each method's own largest rise from one state to a later one, between the reactants and the products, among the states that it calculated. In r²SCAN+rVV10 it's from the path's end to the products apart. It isn't that of the equation as written, since other bonds have changed too (in the path's end, Xe80–F82 parted).", "eV": {"r²SCAN+rVV10": 0.21, "HSE06-D3(BJ)": 0.21, "rev-vdW-DF2": 0.26, "RPBE": 0.04, "ωB97M-V on a cluster": 0.19}, "agreement": "The slab's 3 methods with dispersion span 0.05 eV, or 24% of r²SCAN+rVV10's value.", "zero_point_term_to_add_eV": {"r²SCAN+rVV10": -0.05}}, {"quantity": "adsorption energy", "definition": "The energy of the adsorbed complex less that of the reactants apart. It's negative where the gas binds, before it reacts. Only places near the reacting sites were searched.", "eV": {"r²SCAN+rVV10": -0.34, "HSE06-D3(BJ)": -0.35, "rev-vdW-DF2": -0.32, "RPBE": 0.14, "ωB97M-V on a cluster": -0.33}, "agreement": "The slab's 3 methods with dispersion agree on the sign, and span 0.03 eV, or 9% of r²SCAN+rVV10's value. RPBE, without dispersion, has the opposite sign to r²SCAN+rVV10.", "zero_point_term_to_add_eV": {"r²SCAN+rVV10": 0.01}}, {"quantity": "reaction energy", "definition": "The energy of the products apart less that of the reactants apart. It's negative where the step releases energy. The surface after was relaxed from this path's end, and may not be in its lowest form.", "eV": {"r²SCAN+rVV10": -2.3, "HSE06-D3(BJ)": -2.36, "rev-vdW-DF2": -2.0, "RPBE": -2.05, "ωB97M-V on a cluster": -2.47}, "agreement": "The slab's 3 methods with dispersion agree on the sign, and span 0.36 eV, or 16% of r²SCAN+rVV10's value. RPBE, without dispersion, has the same sign as r²SCAN+rVV10.", "zero_point_term_to_add_eV": {"r²SCAN+rVV10": -0.02}}, {"quantity": "reaction energy before anything leaves, with further reactions", "definition": "The energy of the path's end less that of the reactants apart. It isn't that of the equation as written, since other bonds have changed too (in the path's end, Xe80–F82 parted).", "eV": {"r²SCAN+rVV10": -2.51, "HSE06-D3(BJ)": -2.57, "rev-vdW-DF2": -2.26, "RPBE": -2.08, "ωB97M-V on a cluster": -2.66}, "agreement": "The slab's 3 methods with dispersion agree on the sign, and span 0.31 eV, or 12% of r²SCAN+rVV10's value. RPBE, without dispersion, has the same sign as r²SCAN+rVV10.", "zero_point_term_to_add_eV": {"r²SCAN+rVV10": 0.03}}, {"quantity": "desorption energy of what leaves, with further reactions", "definition": "The energy of the products apart less that of the path's end. It includes the surface's relaxation afterwards, and no barrier to it was searched for. It isn't that of the equation as written, since other bonds have changed too (in the path's end, Xe80–F82 parted).", "eV": {"r²SCAN+rVV10": 0.21, "HSE06-D3(BJ)": 0.21, "rev-vdW-DF2": 0.26, "RPBE": 0.04, "ωB97M-V on a cluster": 0.19}, "agreement": "The slab's 3 methods with dispersion agree on the sign, and span 0.05 eV, or 24% of r²SCAN+rVV10's value. RPBE, without dispersion, has the same sign as r²SCAN+rVV10.", "zero_point_term_to_add_eV": {"r²SCAN+rVV10": -0.05}}], "notes": ["A separate search over sites and conformers found no product of this equation alone that lies more than 0.05 eV below this path's.", "HSE06-D3(BJ)'s values, and any that build on them, are less sure for the path's end, where r²SCAN+rVV10's gap is under 0.3 eV, since exact exchange on so few k-points can open a false gap."], "states": {"about": "All of these are r²SCAN+rVV10's, unless a key names another method. An atom's number is its place in the cell, and a bonded neighbour is any atom within about 1.3 times the sum of the covalent radii, which at a saddle can be a mere contact. Energies count from the surface before the step, with any arriving gas far away. Stiff vibrations are the harmonic ones above 1300 cm⁻¹, of the atoms around the reacting bonds alone. An atom's moment is that within its Voronoi cell. A slab's gap and edges are those of the whole thin slab at its k-points, surface states and underside included, so they aren't the material's own. Those points omit Γ, so they can overstate even the slab's gap, and serve only to compare states. Where a molecule has no bound empty level, its LUMO is a state of its box. The dipole is the whole cell's, and is positive where its positive end is on top. Bader's charges are left out where their basins were doubtful, and on a slab with covalent bonds between like atoms, where their signs can mislead. Hirshfeld's are on another scale, and are usually several times smaller. ", "in_order": [{"state": "the surface before the step", "is": "a minimum", "stiff_vibrations_per_cm": [2076], "bonded_neighbours_Å": {"Ge49": "Ge41 2.46, Ge42 2.46, Ge52 2.52"}, "hirshfeld_charges_e": {"Ge49": 0.02}, "moments_muB": {"cell": 1.0, "Ge49": 0.58}, "gap_eV": {"r²SCAN+rVV10": 0.74, "HSE06-D3(BJ)": 1.08}, "band_edges_from_the_vacuum_eV": {"r²SCAN+rVV10": {"highest_filled": -4.93, "lowest_empty": -4.2}, "HSE06-D3(BJ)": {"highest_filled": -5.12, "lowest_empty": -4.04}}, "dipole_e_Å": -0.04}, {"state": "the arriving gas", "is": "a molecule of XeF₂", "lengths_Å": {"F81–Xe80": 2.0}, "bonded_neighbours_Å": {"Xe80": "F82 2.00, F81 2.00", "F81": "Xe80 2.00"}, "hirshfeld_charges_e": {"Xe80": 0.55, "F81": -0.28}, "homo_lumo_gap_eV": {"r²SCAN+rVV10": 4.63, "HSE06-D3(BJ)": 5.95}}, {"state": "the adsorbed complex", "is": "a minimum off the path, the lowest that was found with the gas whole, which may lie at another site", "energy_eV": -0.34, "lengths_Å": {"F81–Xe80": 2.0, "F82–Ge43": 3.07, "F82–Ge42": 3.19}, "stiff_vibrations_per_cm": [2075], "bonded_neighbours_Å": {"Ge42": "Ge50 2.45, Ge49 2.45, Ge37 2.46, Ge34 2.48", "Ge43": "Ge54 2.45, Ge51 2.45, Ge35 2.45, Ge34 2.48", "Xe80": "F81 2.00, F82 2.02", "F81": "Xe80 2.00", "F82": "Xe80 2.02"}, "hirshfeld_charges_e": {"Ge42": -0.01, "Ge43": 0.0, "Xe80": 0.57, "F81": -0.27, "F82": -0.21}, "moments_muB": {"cell": 1.0, "Ge49": 0.56}, "gap_eV": {"r²SCAN+rVV10": 0.65, "HSE06-D3(BJ)": 1.02}, "dipole_e_Å": -0.12}, {"state": "the path's start", "is": "no minimum, but the point from which DFT's free relaxation began, as the potential's search placed it", "energy_eV": -0.09, "lengths_Å": {"Ge49–F81": 3.65, "F81–Xe80": 2.01}}, {"state": "the path's end", "is": "a minimum", "energy_eV": -2.51, "lengths_Å": {"Ge49–F81": 1.77, "F81–Xe80": 3.42}, "stiff_vibrations_per_cm": [2106], "bonded_neighbours_Å": {"Ge49": "F81 1.77, Ge41 2.45, Ge42 2.45, Ge52 2.51", "Xe80": "F82 2.45", "F81": "Ge49 1.77"}, "hirshfeld_charges_e": {"Ge49": 0.18, "Xe80": 0.22, "F81": -0.26}, "moments_muB": {"cell": 1.0, "F82": 0.59, "Xe80": 0.26}, "gap_eV": {"r²SCAN+rVV10": 0.0, "HSE06-D3(BJ)": 0.03}, "dipole_e_Å": -0.96, "other_bonds_since_the_reactants": "Xe80–F82 parted"}, {"state": "the surface after the step", "is": "a minimum", "lengths_Å": {"Ge49–F81": 1.77}, "stiff_vibrations_per_cm": [2090], "bonded_neighbours_Å": {"Ge49": "F81 1.77, Ge41 2.45, Ge42 2.45, Ge52 2.51", "F81": "Ge49 1.77"}, "hirshfeld_charges_e": {"Ge49": 0.18, "F81": -0.26}, "gap_eV": {"r²SCAN+rVV10": 1.39, "HSE06-D3(BJ)": 1.75}, "band_edges_from_the_vacuum_eV": {"r²SCAN+rVV10": {"highest_filled": -5.22, "lowest_empty": -3.83}, "HSE06-D3(BJ)": {"highest_filled": -5.42, "lowest_empty": -3.67}}, "dipole_e_Å": -0.24}, {"state": "the leaving gas", "is": "a molecule of XeF", "bonded_neighbours_Å": {"Xe80": "F82 2.34"}, "hirshfeld_charges_e": {"Xe80": 0.25}, "moments_muB": {"molecule": 1.0, "F82": 0.61, "Xe80": 0.39}, "homo_lumo_gap_eV": {"r²SCAN+rVV10": 2.29, "HSE06-D3(BJ)": 3.51}}]}, "structures": {"about": "Positions in Å of the reacting groups and the atoms that hold them, with the vacuum along +z. The minima and saddles are r²SCAN+rVV10's. The slab is periodic in its plane, so two bonded atoms may be printed a cell apart.", "the path's start": "Ge41 4.32 4.18 14.04; Ge42 7.13 6.99 14.05; Ge49 6.17 5.14 15.35; Ge52 7.95 3.36 15.31; Xe80 6.09 4.06 20.80; F81 5.79 4.84 18.97; F82 6.38 3.28 22.62", "the path's end": "Ge41 4.29 4.14 14.02; Ge42 7.17 7.02 14.02; Ge49 6.21 5.11 15.20; Ge52 7.98 3.34 15.29; Xe80 5.64 2.89 18.97; F81 5.77 5.56 16.85; F82 4.58 1.40 20.61"}, "run_times": ["search for the step's paths with the learned potential PET-MAD and D3(BJ) (82 atoms): 2,773 s on 16 vCPUs (AMD EPYC).", "starts for a second search with the learned potential PET-MAD and D3(BJ) (82 atoms): 256 s on 8 vCPUs (AMD EPYC).", "searches for saddles and their ends with a learned potential, and not DFT (82 atoms): 40 s on one shared H100.", "search for the lowest product with the learned potential PET-MAD and D3(BJ) (82 atoms): 64 s on 16 vCPUs (Intel Xeon).", "first guesses at the step's saddles with the learned potential PET-MAD and D3(BJ) (82 atoms): 140 s on 16 vCPUs (Intel Xeon).", "relaxations with a learned potential, and not DFT (80 atoms): 14 s on one shared H100.", "checks of the proposed structures with the learned potential PET-MAD and D3(BJ) (82 atoms): 33 s on 8 vCPUs (AMD EPYC).", "single points of a molecule or a capped cluster in HSE06-D3(BJ), ωB97M-V, r²SCAN+rVV10, in a triple-zeta basis, in PySCF, 4 runs (2 to 14 atoms): 37 to 263 s each on 8 vCPUs (AMD EPYC, Intel Xeon).", "single points of a molecule or a capped cluster in HSE06-D3(BJ), ωB97M-V, r²SCAN+rVV10, in a triple-zeta basis, in PySCF, 2 runs (16 atoms): 410 to 493 s each on 16 vCPUs (AMD EPYC, Intel Xeon)."]}